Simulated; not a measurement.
{"formula": "Cs5P2Br2", "space_group": "Cmce", "property": "magnetic ground state among collinear orders", "method": {"name": "r²SCAN+rVV10", "program": "dft", "known_error": "On insulators without a U in our tests, it told rightly whether a magnet has a net moment or is an antiferromagnet in 124 of 135, missed measured ordered moments by 0.4 μB on average, and gave an order to 9 of 22 that really have none. Its competing phases and elements may have used any of our builds. Put on one zero, their energies agreed within 0.13 meV per atom in nine of ten, but about one magnetic run in fifty ended in another state."}, "notes": ["The moments are spins alone, and a site's is that within a sphere whose radius is about 0.4 of its atom's shortest bond."], "caution": "Some of these results are doubtful; see the notes after them.", "structure": {"cell": {"a": 17.412, "b": 9.129, "c": 9.146}, "sites": [["Cs", "4a", 0, 0, 0], ["Cs", "16g", 0.1326, 0.1938, 0.3075], ["P", "8f", 0, 0.0837, 0.5835], ["Br", "8d", 0.2131, 0, 0]], "relaxed_in": "r²SCAN+rVV10", "starting_structure": "a calculated one from the Alexandria database"}, "values": {"magnetic_order": "ferromagnetic", "kind_of_order_is_decided_in_this_method": false, "net_moment_μB_per_formula_unit": 1.0, "magnetisation_T": 0.032, "site_moments_μB": {"P": 0.14}, "list_of_orders": [{"order": "parallel spins", "energy_meV_per_magnetic_atom": 0}, {"order": "no moments", "energy_meV_per_magnetic_atom": 94}]}, "ground_state": {"method": "r²SCAN+rVV10", "program": "dft", "energy_above_hull_meV_per_atom": 20}, "notes_on_the_results": {"notes": ["By their coarse meshes of k-points, the list's energies can be several meV off.", "The magnetic order is undecided, since a rougher run with opposed spins, which are slight within the atomic spheres, ended near or below parallel spins and wasn't followed up. The values are for the lowest of the other states.", "No state is clearly lower than this one, of those found from six collinear starts. The list's distances and energies, per P, are from rougher runs with fewer k-points, on the structure relaxed from parallel spins. With the two compared states relaxed and with the full k-points, the best other state lies 73 meV per P higher. Most of the moment lies outside the spheres of the atoms that count as magnetic, so these energies aren't couplings between those atoms' spins. One rougher run, whose opposed spins are slight within the atomic spheres, ended level with parallel spins, and isn't counted among the other states. So parallel spins may lead by less or not at all.", "In r²SCAN+rVV10, a gap as narrow as this crystal's is often half the real one, or less."]}}